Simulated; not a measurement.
{"series": "XPS lines: Al in place of the oxide's cation at the interface, for orthorhombic Hf₀.₅Zr₀.₅O₂ between electrodes, by the electrode", "what_changes": "the electrode. The atom with the hole differs too, as each member says", "about": "These values are gathered from the members' own records, and the series may have further members that aren't given here. A pair of members is compared in the methods that have both. The methods disagree on it if two put it in opposite orders, each by more than any stated margin, and it's otherwise too close to tell if one is within that margin. Signs are counted likewise. A percentage is null where the mean size is within the margin. Agreement between methods doesn't show that they're right.", "quantities": [{"quantity": "the change that the defect makes in an atom's O 1s binding energy, in eV", "methods_and_checks": ["XPS binding energies by ΔSCF in VASP 6.6.1, with plane waves to 420 eV and PAW potentials, in the meta-GGA r²SCAN, the meta-GGA LAK and the GGA PBEsol, each self-consistent. A binding energy is the total energy with one core electron taken from one atom, less the ground state's, with the atoms held. The valence electrons relax about the hole. The hole is spherical and has no spin, and the other core electrons are frozen, so there are no multiplets, spin–orbit splittings, satellites or widths. The structures were relaxed beforehand in our DFT code's r²SCAN. The runs have the one k-point (¼, ¼, 0), 0.2 eV of Gaussian smearing and no spin. The electron goes to the Fermi level, so the cell stays neutral. The hole's periodic images are removed by this study's own model of a Gaussian charge between grounded plates, with the oxide's calculated optical permittivity. The metal's electrons screen the hole, partly on its own atom, whose gain is counted in the bands within about 1 eV of the Fermi level. Holes are made only in the metal and within about 5.5 Å of it, since in so small a cell a further one and its images can pull the oxide's conduction band down to the Fermi level. The defect has the lowest form that a search found near its site, from starts that were built by rule or proposed by learned potentials. It's named as it was built, and its bonds show what it became. Only a few of the added and near atoms have a hole. Most near ones were picked for a bond to an added atom or for the largest change of their potential in our DFT code, so they aren't typical. The Fermi level sets its charge. Its own images are removed by that model too, with the static permittivity and a charge that is fitted to the far atoms' levels. Each binding energy is calculated as a difference from the same line in a gas, and put on an absolute scale by the measured O 1s at 539.9 eV in H₂O (as given in Huang, J. Chem. Theory Comput., 20, 7990, 2024). A shift uses no measured value. Against measurements, this study's HSE06 values (r²SCAN's at metals) were off on average by 0.32 eV (28.4%) in 55 shifts of atoms at interfaces or defects (with the right sign in 50 of the 51 of 0.3 eV or more), 0.33 eV (12.1%) in 16 shifts between layers (with the right sign in 16 of the 16 of 0.3 eV or more) and 0.42 eV (42% of a typical shift of 1 eV) in 38 lines counted from another element's or from a metal's Fermi level. Our marks are 25% with nine right signs in ten for each of the first two groups, and 0.5 eV for the third. By those, the first misses. Without GeO₂'s values, whose miss led us to change Ge's PAW file, the first group was 0.29 eV (26.6%) off, and the first misses. 49 more measured values have no calculated one. A measured peak's assignment to a bonding is itself often inferred, and some were measured on another shell, as Ga's and Ge's 3d. Of the shifts in the first two groups, O's 12 were 0.50 eV (32.1%) off. As a test of the frozen core, HSE06's shifts between gas molecules were set against all-electron ΔSCF in PySCF: O 1s was, on average over 15 shifts, 0.02 eV (1%) off. Each value is one atom's, in one small model, and atoms of one bonding differ by a few tenths of an eV in a glass. The core is frozen but for the hole."], "members": [{"member": "TiN(111) with 5.6 more O per nm²: Al in place of Hf (built at Hf163), 3.1 Å into the orthorhombic Hf₀.₅Zr₀.₅O₂ from the electrode's outer plane at interface 1: O150, 3.1 Å from the defect's centre, with bonds to three Ti and one Hf", "r²SCAN": -0.51, "LAK": -0.51, "PBEsol": -0.46}, {"member": "TiN(111) with 5.6 more O per nm²: Al in place of Zr (built at Zr342), 3.1 Å into the orthorhombic Hf₀.₅Zr₀.₅O₂ from the electrode's outer plane at interface 2: O319, 2.9 Å from the defect's centre, with bonds to two Hf and one Zr", "r²SCAN": -0.5, "LAK": -0.47, "PBEsol": -0.47}, {"member": "TiN(111) with 5.6 more O per nm²: Al in place of Zr (built at Zr342), 3.1 Å into the orthorhombic Hf₀.₅Zr₀.₅O₂ from the electrode's outer plane at interface 2: O330, bonded to the added Al, with bonds to one Al, one Hf and one Zr", "r²SCAN": 0.0, "LAK": 0.04, "PBEsol": -0.02}, {"member": "W(001) with 6.0 more O per nm²: Al in place of Zr (built at Zr93), 3.1 Å into the orthorhombic Hf₀.₅Zr₀.₅O₂ from the electrode's outer plane at interface 1: O81, bonded to the added Al, with bonds to one Al, one W and one Zr", "r²SCAN": -0.16, "LAK": -0.13, "PBEsol": -0.18}, {"member": "W(001) with 6.0 more O per nm²: Al in place of Zr (built at Zr93), 3.1 Å into the orthorhombic Hf₀.₅Zr₀.₅O₂ from the electrode's outer plane at interface 1: O88, bonded to the added Al, with bonds to one Al, one W and one Zr", "r²SCAN": -0.78, "LAK": -0.7, "PBEsol": -0.83}], "agreement": {"margin": 0.1, "all methods": {"on_each_member's_sign": {"agree": 4, "disagree": 0, "too_close_to_tell": 1}, "on_each_pair's_order": {"agree": 9, "disagree": 0, "too_close_to_tell": 1}}, "LAK against r²SCAN": {"on_each_member's_sign": {"agree": 4, "disagree": 0, "too_close_to_tell": 1}, "on_each_pair's_order": {"agree": 9, "disagree": 0, "too_close_to_tell": 1}, "mean_difference": 0.036, "mean_absolute_difference_as_percent_of_the_mean_size": 9.2, "mean_absolute_difference_in_changes_between_members_as_percent_of_their_mean_size": 8.9}, "PBEsol against r²SCAN": {"on_each_member's_sign": {"agree": 4, "disagree": 0, "too_close_to_tell": 1}, "on_each_pair's_order": {"agree": 9, "disagree": 0, "too_close_to_tell": 1}, "mean_difference": -0.002, "mean_absolute_difference_as_percent_of_the_mean_size": 8.7, "mean_absolute_difference_in_changes_between_members_as_percent_of_their_mean_size": 13.1}}}, {"quantity": "the added atom's Al 2p binding energy from the Fermi level, in eV", "methods_and_checks": ["XPS binding energies by ΔSCF in VASP 6.6.1, with plane waves to 420 eV and PAW potentials, in the meta-GGA r²SCAN, the meta-GGA LAK and the GGA PBEsol, each self-consistent. A binding energy is the total energy with one core electron taken from one atom, less the ground state's, with the atoms held. The valence electrons relax about the hole. The hole is spherical and has no spin, and the other core electrons are frozen, so there are no multiplets, spin–orbit splittings, satellites or widths. The structures were relaxed beforehand in our DFT code's r²SCAN. The runs have the one k-point (¼, ¼, 0), 0.2 eV of Gaussian smearing and no spin. The electron goes to the Fermi level, so the cell stays neutral. The hole's periodic images are removed by this study's own model of a Gaussian charge between grounded plates, with the oxide's calculated optical permittivity. The metal's electrons screen the hole, partly on its own atom, whose gain is counted in the bands within about 1 eV of the Fermi level. Holes are made only in the metal and within about 5.5 Å of it, since in so small a cell a further one and its images can pull the oxide's conduction band down to the Fermi level. The defect has the lowest form that a search found near its site, from starts that were built by rule or proposed by learned potentials. It's named as it was built, and its bonds show what it became. Only a few of the added and near atoms have a hole. Most near ones were picked for a bond to an added atom or for the largest change of their potential in our DFT code, so they aren't typical. The Fermi level sets its charge. Its own images are removed by that model too, with the static permittivity and a charge that is fitted to the far atoms' levels. Each binding energy is calculated as a difference from the same line in a gas, and put on an absolute scale by the measured Al 2p at 79.33 eV in Al(C₅H₇O₂)₃ (as given in Schaaf, Lawrence Berkeley Laboratory preprint LBL-4176, 1975, on an old scale that is probably about 0.2 eV low). A shift uses no measured value. Against measurements, this study's HSE06 values (r²SCAN's at metals) were off on average by 0.32 eV (28.4%) in 55 shifts of atoms at interfaces or defects (with the right sign in 50 of the 51 of 0.3 eV or more), 0.33 eV (12.1%) in 16 shifts between layers (with the right sign in 16 of the 16 of 0.3 eV or more) and 0.42 eV (42% of a typical shift of 1 eV) in 38 lines counted from another element's or from a metal's Fermi level. Our marks are 25% with nine right signs in ten for each of the first two groups, and 0.5 eV for the third. By those, the first misses. Without GeO₂'s values, whose miss led us to change Ge's PAW file, the first group was 0.29 eV (26.6%) off, and the first misses. 49 more measured values have no calculated one. A measured peak's assignment to a bonding is itself often inferred, and some were measured on another shell, as Ga's and Ge's 3d. As a test of the frozen core, HSE06's shifts between gas molecules were set against all-electron ΔSCF in PySCF: Al 2p was, on average over 2 shifts, 0.15 eV (12%) off. Each value is one atom's, in one small model, and atoms of one bonding differ by a few tenths of an eV in a glass. The core is frozen but for the hole."], "members": [{"member": "TiN(111) with 5.6 more O per nm²: Al in place of Zr (built at Zr342), 3.1 Å into the orthorhombic Hf₀.₅Zr₀.₅O₂ from the electrode's outer plane at interface 2: Al375, added, with bonds to four O", "r²SCAN": 75.31, "LAK": 75.37, "PBEsol": 75.19}, {"member": "TiN(111): Al in place of Zr (built at Zr160), 2.8 Å into the orthorhombic Hf₀.₅Zr₀.₅O₂ from the electrode's outer plane at interface 1: Al357, added, with bonds to three O and one Ti", "note": "In PBEsol the far atoms' levels show under 40% of the charge of the hole on Al357 with the defect, so its line is less sure.", "r²SCAN": 74.48, "LAK": 74.51, "PBEsol": 74.56}, {"member": "W(001) with 6.0 more O per nm²: Al in place of Zr (built at Zr93), 3.1 Å into the orthorhombic Hf₀.₅Zr₀.₅O₂ from the electrode's outer plane at interface 1: Al275, added, with bonds to four O", "r²SCAN": 74.7, "LAK": 74.74, "PBEsol": 74.68}], "agreement": {"margin": 0.1, "all methods": {"on_each_member's_sign": {"agree": 3, "disagree": 0}, "on_each_pair's_order": {"agree": 3, "disagree": 0}}, "LAK against r²SCAN": {"on_each_member's_sign": {"agree": 3, "disagree": 0}, "on_each_pair's_order": {"agree": 3, "disagree": 0}, "mean_difference": 0.0433, "mean_absolute_difference_as_percent_of_the_mean_size": 0.1, "mean_absolute_difference_in_changes_between_members_as_percent_of_their_mean_size": 3.6}, "PBEsol against r²SCAN": {"on_each_member's_sign": {"agree": 3, "disagree": 0}, "on_each_pair's_order": {"agree": 3, "disagree": 0}, "mean_difference": -0.02, "mean_absolute_difference_as_percent_of_the_mean_size": 0.1, "mean_absolute_difference_in_changes_between_members_as_percent_of_their_mean_size": 24.1}}}]}